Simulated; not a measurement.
{"material": "amorphous SiO₂/largely crystalline HfO₂ with an oxide layer of 75% U and 25% B", "family": "dipole layers between amorphous silica and largely crystalline hafnia", "design": {"dopant": "U", "codopant": "B", "share": 25}, "added_cations_1e14_per_cm2": {"B": 1.81, "U": 5.44}, "method": "Learned potentials made this structure. NEP89 quenched the two films, and PET-MAD relaxed them, and then, with every mass set to 25 u, melted the middle of the stack at 5000 K, held it at 3200 K for 4.5 ps, cooled it to 1400 K in 9 ps and then to 100 K, and relaxed it. r²SCAN at 500 eV (PAW, Γ point, dipole correction) then relaxed it for up to 12 steps, towards 0.12 eV/Å. Atoms tagged 0 stayed where the potentials put them, and those tagged 2 moved as one body. The undoped stacks' and crystalline oxides' values were calculated beforehand in the DFT code, with the same PAW files. A threshold shift is the vacuum step of a blank, which is the same stack with a layer of HfO₂, less this stack's.", "check_against_measurements": "This method missed its check: for six elements, differences between mean shifts were 0.32 V off, where 0.25 was allowed and predicting no change gives 0.44. That supports a large change's direction, and not its size. The other quantities are unchecked. No measured shift was compared for B. No measured shift was compared for U.", "limits": "There is no silicon channel, gate metal or fixed charge, and the layer was put at the interface by hand. The potentials have no explicit long-range electrostatics. PET-MAD's energies favour large dipoles more than r²SCAN's do, so it probably exaggerates differences between layers. The slab's free faces can set its gap. The melt's height is fixed by an assumed volume for each oxide, which the added thickness mostly repeats.", "note": "This is one small glass. Its step scatters from glass to glass by 0.6 to 1.2 V, depending on the layer, so only the mean of many is a prediction. A state's shares are as the DFT code divides it among the atoms, and another division would give other shares.", "zero_of_the_shifts": "The blank only adds HfO₂ to HfO₂, which should shift nothing, yet its vacuum step lies 0.26 ± 0.05 V from that of the stack with no layer, for an unknown cause. So the zero of these shifts is unsure by about that much, and those from the blank were mostly more negative than the measured ones.", "threshold_shift_of_all_cells_V": {"mean": -0.336, "standard_error": 0.064, "cells": 117, "mean_from_the_stack_with_no_layer": -0.076}, "r2SCAN": {"vacuum_step_hafnia_less_silica_eV": -0.389, "slab_gap_eV": 0.814, "highest_filled_state_shares": {"O": 0.95, "Si": 0.0, "Hf": 0.04, "B": 0.0, "U": 0.0}, "lowest_empty_state_shares": {"O": 0.1, "Si": 0.0, "Hf": 0.0, "B": 0.0, "U": 0.9}, "threshold_shift_V": -0.9, "largest_force_left_eV_per_angstrom": 0.071, "dopants": {"B": {"effective_coordination_number": 2.98, "oxygen_bond_angstrom": 1.375, "share_of_its_oxygens_on_Si": 0.17, "share_of_its_oxygens_on_Hf": 1.0}, "U": {"effective_coordination_number": 3.83, "oxygen_bond_angstrom": 1.977, "share_of_its_oxygens_on_Si": 0.12, "share_of_its_oxygens_on_Hf": 0.48}}, "Si_O_Si_bridges": 44, "oxygens_on_one_Si": 8, "O_O_bonds": 0}, "structure_from_the_learned_potentials": {"cell_angstrom": [10.5, 10.5, 30.0], "elements": "O O O Si O Si Si Si Si O O O Si O O Si O O Si O Si O O Si O Si O Si O Si O O O O O Si O O Si O Si O O O O O O Si O O O O O O O Si O Si Si Si Si O Si O O O O O Si O O O O Hf O Hf Hf O O O O O O O O O Hf Hf O O O Hf O Hf O O O O Hf O Hf O O O Hf O Hf Hf O O O O Hf Hf Hf O Hf Hf O Hf O O O Hf Hf Hf O O O Hf O Hf O O O O O O O O Hf O O O O O O B O U O O O U O O O O O O O U O O U U O O U B O O O", "tags": "10100111100101111100001100001000111111010101001000010001111010110101010022122122122221112121112222212211211121221221111211112212122111212111122211111111111111111111111111111", "positions_angstrom": [[2.325, 9.462, 16.46], [8.64, 5.703, 7.549], [2.046, 9.768, 9.232], [5.654, 4.928, 6.74], [6.681, 10.021, 8.849], [5.381, 0.412, 8.694], [2.061, 4.321, 12.122], [8.792, 6.2, 15.714], [1.359, 4.65, 9.239], [6.353, 4.644, 8.186], [8.553, 8.902, 7.431], [0.031, 3.872, 9.756], [1.719, 0.686, 8.53], [9.021, 1.945, 10.995], [9.486, 7.02, 11.935], [9.467, 0.371, 11.03], [3.025, 0.953, 11.798], [2.706, 8.734, 12.418], [2.967, 1.622, 5.961], [2.766, 3.223, 5.65], [8.082, 9.222, 8.928], [2.188, 3.916, 8.019], [7.907, 8.067, 10.101], [1.596, 1.488, 11.325], [8.873, 7.211, 5.402], [7.969, 4.474, 8.396], [9.904, 9.843, 5.39], [2.728, 4.519, 6.604], [8.772, 9.716, 11.991], [0.227, 0.651, 5.931], [0.451, 7.987, 6.772], [4.494, 1.259, 5.468], [9.321, 4.34, 12.166], [9.217, 10.24, 9.561], [8.082, 4.268, 9.97], [3.268, 8.749, 8.884], [1.555, 1.739, 9.725], [4.365, 9.727, 8.212], [8.563, 2.838, 6.008], [5.02, 9.672, 11.613], [8.208, 5.837, 5.979], [4.962, 1.182, 10.05], [2.876, 1.287, 7.555], [0.418, 8.805, 14.15], [8.455, 3.114, 7.622], [5.592, 3.574, 5.874], [1.082, 5.051, 16.032], [9.53, 8.482, 6.218], [0.432, 0.506, 7.547], [6.58, 5.996, 5.931], [1.726, 0.815, 5.269], [3.221, 7.466, 14.846], [4.114, 5.325, 6.865], [0.811, 6.047, 8.558], [7.326, 1.817, 5.593], [8.286, 8.12, 11.705], [5.257, 1.59, 12.763], [4.636, 0.742, 11.57], [4.115, 8.319, 11.684], [1.43, 6.865, 7.306], [9.296, 3.542, 10.768], [1.761, 5.754, 6.155], [9.965, 5.696, 12.785], [2.325, 4.764, 10.555], [8.563, 4.352, 5.323], [8.0, 7.603, 15.477], [5.712, 1.647, 7.707], [3.8, 7.925, 10.159], [5.797, 2.002, 6.136], [9.585, 0.88, 20.548], [2.737, 7.598, 7.936], [9.898, 2.016, 5.627], [8.19, 3.121, 22.918], [9.663, 10.12, 24.302], [9.986, 6.601, 16.848], [9.665, 3.12, 24.302], [1.826, 8.37, 23.199], [9.27, 0.719, 14.233], [0.459, 4.868, 24.67], [2.939, 6.62, 22.914], [7.243, 4.719, 21.064], [5.66, 6.622, 22.72], [8.518, 1.371, 24.731], [3.267, 4.87, 24.728], [8.188, 6.623, 22.918], [7.31, 8.035, 12.981], [9.532, 3.747, 20.779], [4.08, 2.484, 14.14], [0.458, 8.371, 24.673], [5.271, 8.586, 17.012], [5.659, 10.12, 22.721], [7.906, 10.194, 20.51], [4.812, 7.164, 12.539], [7.484, 6.628, 20.209], [0.413, 3.119, 22.714], [5.707, 1.37, 24.677], [2.941, 3.12, 22.914], [8.519, 8.372, 24.731], [4.413, 3.119, 24.304], [6.094, 10.333, 19.15], [7.076, 1.371, 23.206], [3.266, 1.371, 24.728], [6.972, 10.172, 15.551], [7.194, 8.381, 21.098], [7.078, 4.871, 23.204], [8.092, 7.417, 18.521], [1.039, 6.58, 20.351], [9.646, 1.62, 18.515], [0.41, 10.119, 22.715], [1.078, 5.388, 18.298], [0.411, 6.621, 22.716], [8.52, 4.873, 24.73], [9.733, 8.485, 18.19], [7.074, 8.372, 23.208], [1.828, 4.868, 23.199], [2.691, 3.001, 18.386], [2.658, 4.536, 17.107], [5.999, 3.091, 20.32], [1.836, 1.322, 21.112], [4.41, 10.12, 24.305], [4.337, 4.574, 20.472], [1.074, 5.467, 12.73], [1.641, 4.782, 21.089], [6.857, 3.392, 16.711], [1.827, 1.37, 23.198], [9.664, 6.621, 24.302], [1.142, 7.84, 18.614], [5.708, 4.869, 24.675], [4.346, 2.064, 20.382], [4.411, 6.619, 24.305], [5.662, 3.119, 22.72], [0.799, 10.132, 20.572], [9.591, 5.725, 20.335], [0.748, 0.177, 18.616], [3.266, 8.37, 24.726], [8.472, 10.242, 18.512], [0.458, 1.371, 24.67], [3.196, 6.568, 19.822], [9.708, 8.808, 20.23], [5.537, 6.491, 19.624], [2.663, 3.035, 20.408], [2.938, 10.12, 22.915], [8.187, 10.121, 22.918], [5.706, 8.37, 24.68], [2.778, 0.818, 14.618], [8.325, 2.985, 19.417], [3.314, 9.552, 19.031], [0.506, 5.68, 17.086], [3.351, 3.981, 13.027], [3.406, 8.027, 18.079], [4.812, 9.315, 14.299], [5.829, 3.513, 18.332], [1.247, 2.878, 12.063], [6.47, 10.351, 17.346], [5.798, 5.87, 14.933], [0.348, 2.962, 19.56], [2.987, 3.06, 15.844], [9.472, 5.827, 14.304], [4.202, 0.838, 17.123], [7.875, 1.74, 17.115], [9.693, 9.491, 16.421], [2.363, 1.202, 17.013], [7.012, 1.404, 21.111], [8.037, 4.944, 16.352], [8.978, 9.465, 14.563], [5.515, 7.587, 14.525], [1.67, 8.365, 21.134], [0.476, 0.366, 11.622], [2.473, 9.21, 14.397], [4.39, 5.866, 20.044], [5.632, 2.915, 15.267], [0.6, 1.879, 16.836], [3.654, 6.317, 17.189]]}, "structure_after_r2SCAN": {"cell_angstrom": [10.5, 10.5, 30.0], "elements": "O O O Si O Si Si Si Si O O O Si O O Si O O Si O Si O O Si O Si O Si O Si O O O O O Si O O Si O Si O O O O O O Si O O O O O O O Si O Si Si Si Si O Si O O O O O Si O O O O Hf O Hf Hf O O O O O O O O O Hf Hf O O O Hf O Hf O O O O Hf O Hf O O O Hf O Hf Hf O O O O Hf Hf Hf O Hf Hf O Hf O O O Hf Hf Hf O O O Hf O Hf O O O O O O O O Hf O O O O O O B O U O O O U O O O O O O O U O O U U O O U B O O O", "tags": "10100111100101111100001100001000111111010101001000010001111010110101010022122122122221112121112222212211211121221221111211112212122111212111122211111111111111111111111111111", "positions_angstrom": [[2.405, 9.608, 16.437], [8.64, 5.703, 7.549], [2.041, 9.77, 9.236], [5.654, 4.928, 6.74], [6.681, 10.021, 8.849], [5.381, 0.417, 8.693], [2.111, 4.368, 12.096], [8.918, 6.364, 15.714], [1.37, 4.656, 9.234], [6.353, 4.644, 8.186], [8.553, 8.902, 7.431], [0.05, 3.884, 9.781], [1.719, 0.686, 8.53], [9.013, 1.99, 11.019], [9.551, 7.081, 11.934], [9.466, 0.418, 11.026], [3.025, 0.94, 11.782], [2.732, 8.79, 12.462], [2.967, 1.622, 5.961], [2.766, 3.223, 5.65], [8.082, 9.222, 8.928], [2.188, 3.916, 8.019], [7.937, 8.076, 10.103], [1.613, 1.522, 11.313], [8.873, 7.211, 5.402], [7.969, 4.474, 8.396], [9.904, 9.843, 5.39], [2.728, 4.519, 6.604], [8.791, 9.75, 12.004], [0.227, 0.651, 5.931], [0.451, 7.987, 6.772], [4.494, 1.259, 5.468], [9.353, 4.402, 12.179], [9.194, 10.272, 9.568], [8.097, 4.299, 9.973], [3.261, 8.753, 8.885], [1.56, 1.754, 9.714], [4.361, 9.732, 8.221], [8.563, 2.838, 6.008], [5.038, 9.716, 11.612], [8.208, 5.837, 5.979], [4.962, 1.21, 10.04], [2.876, 1.287, 7.555], [0.502, 8.983, 14.178], [8.455, 3.114, 7.622], [5.592, 3.574, 5.874], [1.164, 5.221, 16.058], [9.53, 8.482, 6.218], [0.432, 0.506, 7.547], [6.58, 5.996, 5.931], [1.726, 0.815, 5.269], [3.344, 7.614, 14.874], [4.114, 5.325, 6.865], [0.811, 6.047, 8.558], [7.326, 1.817, 5.593], [8.331, 8.145, 11.695], [5.256, 1.655, 12.746], [4.639, 0.787, 11.565], [4.124, 8.373, 11.688], [1.43, 6.865, 7.306], [9.304, 3.588, 10.786], [1.761, 5.754, 6.155], [10.026, 5.754, 12.781], [2.358, 4.792, 10.528], [8.563, 4.352, 5.323], [8.119, 7.765, 15.448], [5.712, 1.647, 7.707], [3.79, 7.954, 10.178], [5.797, 2.002, 6.136], [9.673, 1.12, 20.491], [2.737, 7.598, 7.936], [9.898, 2.016, 5.627], [8.268, 3.388, 22.883], [9.742, 10.387, 24.267], [10.093, 6.807, 16.844], [9.744, 3.387, 24.267], [1.904, 8.637, 23.164], [9.365, 0.841, 14.163], [0.538, 5.135, 24.635], [3.018, 6.887, 22.88], [7.347, 4.968, 21.02], [5.738, 6.889, 22.686], [8.596, 1.638, 24.696], [3.345, 5.137, 24.694], [8.266, 6.89, 22.884], [7.328, 8.037, 12.946], [9.584, 4.015, 20.756], [4.168, 2.633, 14.141], [0.537, 8.638, 24.638], [5.379, 8.847, 17.066], [5.737, 10.387, 22.686], [7.973, 10.461, 20.499], [4.832, 7.223, 12.555], [7.569, 6.89, 20.202], [0.491, 3.386, 22.679], [5.786, 1.637, 24.643], [3.02, 3.387, 22.879], [8.597, 8.639, 24.696], [4.491, 3.386, 24.27], [6.173, 10.609, 19.12], [7.155, 1.638, 23.171], [3.344, 1.638, 24.693], [7.077, 10.307, 15.52], [7.292, 8.648, 21.058], [7.156, 5.138, 23.17], [8.14, 7.666, 18.486], [1.103, 6.837, 20.363], [9.721, 1.881, 18.509], [0.488, 10.386, 22.68], [1.214, 5.645, 18.312], [0.489, 6.888, 22.681], [8.598, 5.14, 24.695], [9.789, 8.7, 18.176], [7.153, 8.639, 23.173], [1.907, 5.136, 23.164], [2.74, 3.198, 18.366], [2.764, 4.733, 17.102], [6.074, 3.346, 20.297], [1.918, 1.584, 21.075], [4.488, 10.387, 24.27], [4.416, 4.835, 20.45], [1.128, 5.516, 12.705], [1.706, 5.045, 21.054], [6.899, 3.636, 16.698], [1.906, 1.638, 23.163], [9.742, 6.888, 24.267], [1.247, 8.106, 18.573], [5.786, 5.137, 24.64], [4.43, 2.318, 20.345], [4.489, 6.886, 24.27], [5.741, 3.386, 22.685], [0.899, 10.394, 20.562], [9.66, 5.989, 20.284], [0.903, 0.477, 18.587], [3.344, 8.637, 24.692], [8.557, 10.475, 18.479], [0.537, 1.638, 24.635], [3.29, 6.858, 19.851], [9.813, 9.05, 20.177], [5.613, 6.767, 19.613], [2.75, 3.289, 20.409], [3.016, 10.388, 22.88], [8.266, 10.388, 22.883], [5.785, 8.637, 24.645], [2.874, 0.954, 14.64], [8.393, 3.231, 19.364], [3.426, 9.759, 19.03], [0.619, 5.894, 17.105], [3.419, 4.081, 12.99], [3.479, 8.22, 18.112], [4.898, 9.429, 14.262], [5.864, 3.797, 18.296], [1.313, 2.917, 12.063], [6.559, 10.571, 17.32], [5.925, 5.984, 14.882], [0.394, 3.228, 19.529], [3.063, 3.249, 15.825], [9.571, 5.947, 14.306], [4.239, 1.064, 17.101], [7.843, 1.934, 17.107], [9.753, 9.705, 16.387], [2.399, 1.41, 17.019], [7.107, 1.679, 21.068], [8.15, 5.137, 16.376], [9.051, 9.611, 14.541], [5.618, 7.697, 14.475], [1.751, 8.63, 21.096], [0.474, 0.419, 11.611], [2.571, 9.354, 14.416], [4.48, 6.131, 20.049], [5.722, 3.071, 15.248], [0.658, 2.102, 16.764], [3.767, 6.515, 17.22]]}, "run_times": ["melt and quench of 2 cells with the learned potential PET-MAD, 64 runs (173 atoms): 2,401 to 6,276 s each on 4 vCPUs (AMD EPYC, Intel Xeon).", "r²SCAN relaxation, 126 runs (173 atoms): 574 to 7,458 s each on 16 vCPUs (AMD EPYC, Intel Xeon).", "HSE06 single point, 4 runs (173 atoms): 693 to 2,666 s each on 16 vCPUs (AMD EPYC, Intel Xeon)."]}